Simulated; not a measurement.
{"formula": "RbTl2IrBr6", "space_group": "Pmmn", "property": "Bader charges", "method": {"name": "r²SCAN+rVV10, with Bader's analysis of the density", "program": "our DFT code", "known_error": "In our tests on over 100 crystals, our DFT code's and VASP's mean charges of an element differed by 0.01 e in the median, and by about 0.3 e at most, in perchlorates, where our DFT code's match a calculation with all the electrons."}, "notes": ["A Bader charge is not an oxidation state: in a salt it's usually smaller, and in an alloy it also counts how the atoms share the space.", "Our own script averages the atoms' charges, and gives any maximum of the density on a bond between two like atoms of a non-metal or metalloid to those atoms.", "The values leave out spin–orbit coupling.", "The remaining notes are on the crystal's structure and ground state.", "In our tests on compounds of Rh, Ir, Pd, Pt or Au with oxygen or a halogen, the gap in r²SCAN+rVV10 was typically 30 to 50% narrower than HSE06's, which may itself be too wide.", "With spin–orbit coupling a gap in r²SCAN+rVV10 is usually too narrow, so it needn't be nearer the real one than the gap without."], "values": {"mean_charges_e": {"Rb": 0.87, "Tl": 0.7, "Ir": 0.73, "Br": -0.5}, "mean_basin_volumes_Å3": {"Rb": 28.7, "Tl": 33.5, "Ir": 16.1, "Br": 34.5}}, "structure": {"origin_choice": 2, "cell": {"a": 7.246, "b": 10.982, "c": 9.128}, "sites": [["Rb", "2a", 0.25, 0.25, 0.1686], ["Tl", "4e", 0.25, 0.0502, 0.6641], ["Ir", "2b", 0.25, 0.75, 0.3187], ["Br", "4e", 0.25, 0.5236, 0.3193], ["Br", "4f", 0.506, 0.25, 0.8719], ["Br", "4f", 0.5078, 0.25, 0.4864]], "relaxed_in": "r²SCAN+rVV10", "starting_structure": "a calculated one from the Alexandria database"}, "ground_state": {"method": "r²SCAN+rVV10", "program": "our DFT code", "energy_above_hull_meV_per_atom": 67, "magnetic_order": "none"}, "notes_on_the_results": {"notes": ["The basins leave out 12% of the cell, where the density is under 0.001 electrons per bohr³."]}, "run_times": {"this_property": ["Our DFT code, r²SCAN+rVV10 single point with Bader charges (20 atoms, 60 k-points): 26 s on 16 vCPUs (Intel Xeon)."]}}